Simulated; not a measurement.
{"formula": "SrZnNiF6", "space_group": "P-31c", "property": "magnetic ground state among collinear orders", "method": {"name": "r²SCAN+U (U = 2.4 eV on Ni)", "program": "dft", "known_error": "On oxides and halides with a U in our tests, it told rightly whether a magnet has a net moment or is an antiferromagnet in 158 of 184, missed measured ordered moments by 0.3 μB on average, and gave an order to 10 of 11 that really have none. Its competing phases and elements may have used one too. Put on one zero, their energies agreed within 0.13 meV per atom in nine of ten, but about one magnetic run in fifty ended in another state."}, "notes": ["The moments are spins alone, and a site's is that within a sphere whose radius is about 0.4 of its atom's shortest bond.", "In our tests on five chlorides and bromides, the gap in r²SCAN with a U was up to 1.5 eV too narrow. We have tested no fluoride, whose gap may be several eV too narrow."], "caution": "Some of these results are doubtful; see the notes after them.", "values": {"magnetic_order": "ferromagnetic", "kind_of_order_is_decided_in_this_method": false, "net_moment_μB_per_formula_unit": 2.0, "magnetisation_T": 0.18, "site_moments_μB": {"Ni": 1.75, "F": 0.03}, "list_of_orders": [{"order": "spins opposed in 2/3 of the Ni–Ni pairs at 5.28 Å and 1/3 at 6.05 Å", "energy_meV_per_magnetic_atom": -0.1}, {"order": "spins opposed in 2/3 of the Ni–Ni pairs at 5.28 Å and half at 6.05 Å", "energy_meV_per_magnetic_atom": 0.0}, {"order": "spins opposed in 2/3 of the Ni–Ni pairs at 5.28 Å and 2/3 at 6.05 Å", "energy_meV_per_magnetic_atom": 0.0}, {"order": "spins opposed in none of the Ni–Ni pairs at 5.28 Å and all at 6.05 Å", "energy_meV_per_magnetic_atom": 0.0}, {"order": "parallel spins", "energy_meV_per_magnetic_atom": 0}]}, "structure": {"cell": {"a": 5.279, "c": 10.448}, "sites": [["Sr", "2b", 0, 0, 0], ["Zn", "2c", "1/3", "2/3", 0.25], ["Ni", "2d", "2/3", "1/3", 0.25], ["F", "12i", 0.0031, 0.3658, 0.6434]], "relaxed_in": "r²SCAN+U (U = 2.4 eV on Ni)", "starting_structure": "a calculated one from the Alexandria database"}, "ground_state": {"method": "r²SCAN+U", "program": "dft", "energy_above_hull_meV_per_atom": 13}, "notes_on_the_results": {"notes": ["By their coarse meshes of k-points, the list's energies can be several meV off.", "The lowest orders that were compared lie within 1 meV per magnetic atom of each other, so in this method the crystal would order only below about 10 K, if at all, unless other pairs of spins couple more strongly.", "The magnetic order is undecided, since the lowest states are too close to rank with confidence. One of them has opposed spins and no net moment, and the values are for another.", "This is the lowest state found from seven collinear starts. The list's distances and energies, per Ni, are from rougher runs with fewer k-points, on the structure relaxed from parallel spins. The differences below zero are too small for those runs to tell, and weren't followed up. The gap depends on the order: in r²SCAN+U and on the same k-points, another state, with opposed spins and no net moment, has a gap that is 0.05 eV wider. The list leaves out further states, from 0.0 up."]}}